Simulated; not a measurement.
{"series": "Competing phases: rutile TiO₂ with n times 4 Sb for Ti and 1 Ti vacancy, in the lowest arrangement found, stress-free", "what_changes": "the share", "about": "These values are gathered from the members' own records, and the series may have further members that aren't given here. A pair of members is compared in the methods that have both. The methods disagree on it if two put it in opposite orders, each by more than any stated margin, and it's otherwise too close to tell if one is within that margin. Signs are counted likewise. A percentage is null where the mean size is within the margin. Agreement between methods doesn't show that they're right.", "quantities": [{"quantity": "the anatase phase's energy over the rutile one's, in meV per formula unit", "methods_and_checks": [{"for": ["n = 0"], "about": "DFT in VASP at 0 K, in small ordered cells, from structures that the learned potential PET-MAD proposed. Each functional has its own relaxations, but for HSE06, which is on the r²SCAN+rVV10 structures. Of the checks against measurements that bear on such cells, r²SCAN+rVV10 passed none and missed 1, as the members' records say. Every method here puts undoped anatase, brookite and α-PbO₂-type TiO₂ below rutile, though all three are measured to lie above it."}, {"for": ["n = 1 in 16 formula units, Ti₁₁Sb₄O₃₂", "n = 1 in 12 formula units, Ti₇Sb₄O₂₄"], "about": "DFT in VASP at 0 K, in small ordered cells, from structures that the learned potential PET-MAD proposed. Each functional has its own relaxations, but for HSE06, which is on the r²SCAN+rVV10 structures. Of the checks against measurements that bear on such cells, r²SCAN+rVV10 passed none and missed 1, as the members' records say. A doped cell is one arrangement in one shape of cell, either of which can decide the sign of a change. Every method here puts undoped anatase, brookite and α-PbO₂-type TiO₂ below rutile, though all three are measured to lie above it."}], "members": [{"member": "n = 0", "r²SCAN+rVV10": -4.3, "PBEsol": -62.8, "LDA": -34.6, "HSE06": -91.3}, {"member": "n = 1 in 16 formula units, Ti₁₁Sb₄O₃₂", "note": "As the cell repeats, its added Sb atoms form endless rows of sites under 4.7 Å apart. ", "r²SCAN+rVV10": 111.8, "PBEsol": 48.1, "LDA": 83.4, "HSE06": 30.2}, {"member": "n = 1 in 12 formula units, Ti₇Sb₄O₂₄", "note": "As the cell repeats, its added Sb atoms form endless sheets of sites under 4.7 Å apart. ", "r²SCAN+rVV10": 70.2, "PBEsol": 4.8, "LDA": 44.9, "HSE06": -13.0}], "agreement": {"margin": 1.5, "all methods": {"on_each_member's_sign": {"agree": 2, "disagree": 1}, "on_each_pair's_order": {"agree": 3, "disagree": 0}}, "PBEsol against r²SCAN+rVV10": {"on_each_member's_sign": {"agree": 3, "disagree": 0}, "on_each_pair's_order": {"agree": 3, "disagree": 0}, "mean_difference": -62.5, "mean_absolute_difference_as_percent_of_the_mean_size": 100.7, "mean_absolute_difference_in_changes_between_members_as_percent_of_their_mean_size": 5.9}, "LDA against r²SCAN+rVV10": {"on_each_member's_sign": {"agree": 3, "disagree": 0}, "on_each_pair's_order": {"agree": 3, "disagree": 0}, "mean_difference": -28.0, "mean_absolute_difference_as_percent_of_the_mean_size": 45.1, "mean_absolute_difference_in_changes_between_members_as_percent_of_their_mean_size": 4.3}, "HSE06 against r²SCAN+rVV10": {"on_each_member's_sign": {"agree": 2, "disagree": 1}, "on_each_pair's_order": {"agree": 3, "disagree": 0}, "mean_difference": -83.9, "mean_absolute_difference_as_percent_of_the_mean_size": 135.2, "mean_absolute_difference_in_changes_between_members_as_percent_of_their_mean_size": 4.7}}}, {"quantity": "the α-PbO₂-type phase's energy over the rutile one's, in meV per formula unit", "methods_and_checks": [{"for": ["n = 0"], "about": "DFT in VASP at 0 K, in small ordered cells, from structures that the learned potential PET-MAD proposed. Each functional has its own relaxations, but for HSE06, which is on the r²SCAN+rVV10 structures. Of the checks against measurements that bear on such cells, r²SCAN+rVV10 passed none and missed 1, as the members' records say. Every method here puts undoped anatase, brookite and α-PbO₂-type TiO₂ below rutile, though all three are measured to lie above it."}, {"for": ["n = 1 in 16 formula units, Ti₁₁Sb₄O₃₂", "n = 1 in 12 formula units, Ti₇Sb₄O₂₄"], "about": "DFT in VASP at 0 K, in small ordered cells, from structures that the learned potential PET-MAD proposed. Each functional has its own relaxations, but for HSE06, which is on the r²SCAN+rVV10 structures. Of the checks against measurements that bear on such cells, r²SCAN+rVV10 passed none and missed 1, as the members' records say. A doped cell is one arrangement in one shape of cell, either of which can decide the sign of a change. Every method here puts undoped anatase, brookite and α-PbO₂-type TiO₂ below rutile, though all three are measured to lie above it."}], "members": [{"member": "n = 0", "r²SCAN+rVV10": -26.6, "PBEsol": -22.4, "LDA": -28.5, "HSE06": -6.2}, {"member": "n = 1 in 16 formula units, Ti₁₁Sb₄O₃₂", "note": "As the cell repeats, its added Sb atoms form endless rows of sites under 4.7 Å apart. ", "r²SCAN+rVV10": 17.3, "PBEsol": 16.1, "LDA": 10.8, "HSE06": 30.5}, {"member": "n = 1 in 12 formula units, Ti₇Sb₄O₂₄", "note": "As the cell repeats, its added Sb atoms form endless sheets of sites under 4.7 Å apart. ", "r²SCAN+rVV10": -28.1, "PBEsol": -25.6, "LDA": -30.9, "HSE06": -11.2}], "agreement": {"margin": 1.5, "all methods": {"on_each_member's_sign": {"agree": 3, "disagree": 0}, "on_each_pair's_order": {"agree": 2, "disagree": 0, "too_close_to_tell": 1}}, "PBEsol against r²SCAN+rVV10": {"on_each_member's_sign": {"agree": 3, "disagree": 0}, "on_each_pair's_order": {"agree": 2, "disagree": 0, "too_close_to_tell": 1}, "mean_difference": 1.83, "mean_absolute_difference_as_percent_of_the_mean_size": 11.0, "mean_absolute_difference_in_changes_between_members_as_percent_of_their_mean_size": 11.9}, "LDA against r²SCAN+rVV10": {"on_each_member's_sign": {"agree": 3, "disagree": 0}, "on_each_pair's_order": {"agree": 2, "disagree": 0, "too_close_to_tell": 1}, "mean_difference": -3.73, "mean_absolute_difference_as_percent_of_the_mean_size": 15.6, "mean_absolute_difference_in_changes_between_members_as_percent_of_their_mean_size": 10.1}, "HSE06 against r²SCAN+rVV10": {"on_each_member's_sign": {"agree": 3, "disagree": 0}, "on_each_pair's_order": {"agree": 2, "disagree": 0, "too_close_to_tell": 1}, "mean_difference": 16.8, "mean_absolute_difference_as_percent_of_the_mean_size": 70.1, "mean_absolute_difference_in_changes_between_members_as_percent_of_their_mean_size": 15.9}}}]}